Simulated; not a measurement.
{"formula": "BaMg2(BO3)2", "space_group": "P-1", "property": "relaxed structure and formation energy", "method": {"name": "r²SCAN", "program": "dft", "known_error": "On oxides and halides in our tests, it missed measured formation enthalpies by 0.07 eV per atom and volumes by 1% on average. Its competing phases and elements may have used any of our builds. Put on one zero, their energies agreed within 0.13 meV per atom in nine of ten, but about one magnetic run in fifty ended in another state."}, "notes": ["A learned potential took the relaxation's first steps, and DFT finished it. No distortion of lower symmetry was looked for, except any that an order of spins or orbitals brings, so the crystal may be unstable against one.", "The hull is built from a list of measured and predicted phases of these elements, in the same method. Most of those were relaxed by a learned potential and then loosely by DFT, which in a few left the potential's cell as it was.", "A label such as O1 counts that element's sites, in the structure's order.", "The formation energy is relative to bcc Ba, hcp Mg, α-rhombohedral B and O₂ molecules.", "Our list of phases has no other structure of this formula, so none was compared.", "The gap in r²SCAN is typically 20 to 30% too narrow, by our tests."], "values": {"formation_energy_eV_per_atom": -2.878, "energy_above_hull_meV_per_atom": 71, "cohesive_energy_eV_per_atom": 6.05, "band_gap_eV": 4.47, "gap_is_direct": false, "least_direct_gap_eV": 4.6, "density_g_per_cm3": 3.35, "volume_Å3_per_atom": 13.69, "magnetic_order": "none", "dimensions_of_bonding": 3, "is_polar": false, "nearest_neighbours_Å": {"B–O": 1.36, "Mg–O": 1.91, "Ba–O": 2.72}, "neighbours": {"Ba": "8 O at 2.72 to 3.19 Å [2 more O at 3.32 Å]", "Mg": "4 O at 1.91 to 2.00 Å [MgO₄, with angles of 90 to 125°]", "B": "3 O (1 at 1.36, 1 at 1.37 and 1 at 1.40 Å)", "O1": "1 B at 1.36 Å, 1 Mg at 1.93 Å and 1 Ba at 2.76 Å", "O2": "1 B at 1.37 Å, 1 Mg at 1.91 Å and 2 Ba at 2.72 and 3.19 Å", "O3": "1 B at 1.40 Å, 2 Mg at 1.96 and 2.00 Å and 1 Ba at 2.90 Å"}, "shortest_distances_of_other_pairs_Å": {"Mg–Mg": 2.81, "Ba–B": 3.22, "Ba–Mg": 3.62}, "lowest_mixture_of_other_formulas": [{"formula": "Mg3(BO3)2", "space_group": "Pnnm", "share_of_atoms": 0.5, "formation_energy_eV_per_atom": -2.884, "structure_is_from": "the Materials Project"}, {"formula": "Ba2Mg(BO3)2", "space_group": "R-3m", "share_of_atoms": 0.5, "formation_energy_eV_per_atom": -3.015, "structure_is_from": "the Materials Project"}], "energy_above_that_mixture_meV_per_atom": 71}, "structure": {"cell": {"a": 4.975, "b": 5.183, "c": 6.91, "alpha": 86.47, "beta": 73.28, "gamma": 62.34}, "sites": [["Ba", "1a", 0, 0, 0], ["Mg", "2i", 0.4243, 0.3219, 0.6433], ["B", "2i", 0.2685, 0.3068, 0.2723], ["O", "2i", 0.0225, 0.535, 0.2233], ["O", "2i", 0.3368, 0.022, 0.2404], ["O", "2i", 0.478, 0.3542, 0.3465]], "relaxed_in": "r²SCAN", "before_relaxation": {"source": "a calculated one from the Alexandria database", "space_group": "P-1", "cell": {"a": 5.037, "b": 5.246, "c": 6.992, "alpha": 85.94, "beta": 73.73, "gamma": 62.14}, "sites": [["Ba", "1a", 0, 0, 0], ["Mg", "2i", 0.4226, 0.3217, 0.6432], ["B", "2i", 0.2693, 0.3089, 0.2724], ["O", "2i", 0.0215, 0.5378, 0.2248], ["O", "2i", 0.3385, 0.0256, 0.2399], ["O", "2i", 0.4787, 0.3557, 0.3464]]}}, "notes_on_the_results": {"notes": ["Through its 8 O, Ba shares edges with 2 Ba, 2 Mg and 2 B, and corners with 6 Mg and 4 B. Through its 4 O, Mg shares edges with 1 Ba and 1 Mg, and corners with 3 Ba and 4 B. Through its 3 O, B shares an edge with 1 Ba, and corners with 2 Ba and 4 Mg.", "No moments survive from a start with parallel spins.", "The band gap is indirect, from the zone-boundary point k = (0, 0, 0.5) to Γ. The least direct gap lies at Γ. Here k is in the reciprocal axes of the conventional cell."]}, "run_times": {"relaxation_and_ground_state": ["The learned potential PET-MAD, first guess at the structure, which DFT may not use (11 atoms): 16 s on 4 vCPUs (Intel Xeon).", "r²SCAN single point (11 atoms, 75 k-points, spin-polarised): 12 s on 4 vCPUs (AMD EPYC).", "r²SCAN single point (11 atoms, 280 k-points): 11 s on 16 vCPUs (AMD EPYC).", "r²SCAN relaxation (11 atoms, 75 k-points, 7 steps): 11 s on 16 vCPUs (AMD EPYC).", "r²SCAN single point with band energies (11 atoms, 75 k-points, bands at 239 k-points): 8 s on 16 vCPUs (AMD EPYC).", "r²SCAN single point with band energies (11 atoms, 75 k-points, bands at 29 k-points): 15 s on 4 vCPUs (AMD EPYC).", "Together these used 11 vCPU-minutes."]}}